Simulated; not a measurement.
{"formula": "SrGa2P2", "space_group": "R-3m", "property": "band gap under pressure", "method": {"name": "r²SCAN, from cells of slightly less and more volume with the shape and atoms relaxed, at 0 K", "program": "dft", "known_error": "In our tests of r²SCAN on nine mostly stiff crystals without moments, the gap's dE/d ln V was on average 1.0 eV from the measured one and its dE/dP 7 meV per GPa, though a soft crystal's error per GPa can be many times that."}, "caution": "The crystal's structure or ground state is in some doubt; see the notes after the results.", "structure": {"cell": {"a": 3.919, "c": 25.236}, "sites": [["Sr", "3a", 0, 0, 0], ["Ga", "6c", 0, 0, 0.4518], ["P", "6c", 0, 0, 0.2523]], "relaxed_in": "r²SCAN", "starting_structure": "a calculated one, made by putting other elements into a structure from the Materials Project or the Crystallography Open Database and relaxing it with the learned potential PET-OMat"}, "values": {"gap_slope_with_pressure_meV_per_GPa": -53.0, "gap_slope_with_log_volume_eV": 3.53, "least_direct_gap_slope_with_log_volume_eV": -4.95, "hydrostatic_bulk_modulus_GPa": 66.7}, "ground_state": {"method": "r²SCAN", "program": "dft", "energy_above_hull_meV_per_atom": 12, "band_gap_eV": 0.3, "magnetic_order": "none"}, "notes_on_the_results": {"notes": ["With 1% less and more volume (steps of 0.01 in ln V), and the shape and atoms relaxed, the pressure changes by +0.68 and −0.65 GPa, which is a bulk modulus of 66.7 GPa. Each 1% of volume changes a by 0.33% and c by 0.34%.", "The r²SCAN gap changes by −36 meV when squeezed and by +35 meV when stretched, so dE/d ln V is 3.53 eV and dE/dP is −53.0 meV per GPa.", "The least direct gap changes by +49 meV when squeezed and by −50 meV when stretched, so its dE/d ln V is −4.95 eV and its dE/dP is 74.3 meV per GPa.", "The remaining notes are on the crystal's structure and ground state.", "The crystal lies 12 meV per atom above another structure of this formula, one built by analogy with a form of SrGa₂As₂, in space group P2/m.", "In r²SCAN, a gap as narrow as this crystal's is often half the real one, or less."]}, "run_times": {"this_property": ["r²SCAN relaxation in a fixed cell, 5 runs (5 atoms, 432 k-points): from 8 s (1 step) to 16 s (4 steps) on 4 vCPUs (AMD EPYC), summing to 61 s.", "r²SCAN single point with band energies, 3 runs (5 atoms, bands at 151 k-points): from 8 s (256 k-points) to 11 s (242 k-points) on 4 vCPUs (AMD EPYC), summing to 30 s.", "Together these used 6.1 vCPU-minutes."]}}